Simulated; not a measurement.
{"formula": "Ag3P11", "space_group": "Cm", "property": "point defect", "of": {"defect": "S on P's site", "site": ["P", "2a", 0.8104, 0, 0.0399]}, "method": {"name": "r²SCAN supercell at one k-point, searched from several starting structures in PBEsol, corrected for its size, and set against HSE06's band edges", "program": "VASP 6.6.1, with our DFT code for the band edges and the permittivity, and pydefect 0.10.1 for the correction"}, "caution": "Some of these results are doubtful; see the notes after them.", "structure": {"cell": {"a": 13.049, "b": 7.587, "c": 6.637, "beta": 118.92}, "sites": [["Ag", "2a", 0, 0, 0], ["Ag", "2a", 0.2921, 0, 0.0269], ["Ag", "2a", 0.589, 0, 0.7982], ["P", "2a", 0.0832, 0, 0.7245], ["P", "2a", 0.4917, 0, 0.0485], ["P", "2a", 0.8104, 0, 0.0399], ["P", "4b", 0.0209, 0.2443, 0.5272], ["P", "4b", 0.0802, 0.2713, 0.2622], ["P", "4b", 0.2627, 0.3507, 0.498], ["P", "4b", 0.3333, 0.2775, 0.2676]], "relaxed_in": "r²SCAN", "starting_structure": "a measured one from the Crystallography Open Database"}, "values": {"host_band_gap_eV": 1.45, "stable_charges": [1, 0, -1], "transition_levels": [{"charges": "+1/0", "above_valence_band_eV": 0.94, "below_conduction_band_eV": 0.51}, {"charges": "0/-1", "above_valence_band_eV": 0.96, "below_conduction_band_eV": 0.48}], "formation_energy_with_fermi_level_at_valence_band_top_eV": {"+1": 0.19, "0": 1.12, "-1": 2.08}, "formation_energy_with_fermi_level_in_mid_gap_eV": 0.91, "growth_for_these_energies": {"favours_the_defect": "most", "chemical_potentials_from_elements_at_0_K_eV": {"S": -0.38, "P": -0.02}, "in_equilibrium_with": ["solid AgP₁₀ (structure by analogy)", "solid Ag₂PS₃ from the Materials Project"]}, "unpaired_electrons": {"+1": 0, "0": 1, "-1": 0}, "capture_of_a_carrier": {"charge_before": 0, "captures": "hole", "zero_phonon_line_eV": 0.94, "relaxation_energy_eV": 0.54, "mean_phonon_energy_meV": 22, "huang_rhys_factor": 25.2, "classical_barrier_to_nonradiative_capture_eV": 0.07, "emission_peak_if_radiative_eV": null, "emission_width_at_300_K_eV": null}}, "ground_state": {"method": "r²SCAN", "program": "our DFT code", "energy_above_hull_meV_per_atom": 0, "magnetic_order": "none"}, "notes_on_the_results": {"notes": ["Charges from +1 to −1 were calculated, in a supercell of 56 atoms whose images lie 10.1 Å apart. There, at one mean-value k-point, away from Γ, VASP relaxed 13 defect structures with PBEsol, and then, with r²SCAN, the best at each charge that the defect held. A relaxation stops, often at its first step in the second functional, once it is predicted to gain under 4 meV more in the first or 8 meV in the second, and that gain is counted. One that runs out of steps may have up to 50 meV left. The size correction (after Kumagai and Oba) uses a static permittivity of 10.5 to 11.4 by axis. Of three sites it is on the one that is lowest at a charge of +1, by 0.18 and 0.73 eV in PBEsol. Its other charges were started only there, and on another site its levels may differ. Of the seven sites that P has, only three were calculated.", "Aligned by the mean electrostatic potential, HSE06's valence-band top lies 0.31 eV below r²SCAN's, and its conduction-band bottom 0.16 eV above r²SCAN's, whose gap is 0.98 eV with the supercell's settings. Unless it is said below, a deep level stays put while those edges move, so its depth changes by that edge's shift.", "At a charge of +1, it has 2 P at 2.14 Å, where P had 2 P at 2.19 Å and 2 Ag at 2.54 to 2.61 Å (of which 2 Ag are now 2.78 to 3.42 Å away), and one Ag atom has moved 0.7 Å away from the defect's site. At a charge of 0, with one unpaired electron and 70% of the atoms' spin on one P and one S, it has 1 P at 2.06 Å and 1 Ag at 2.61 Å, where P had 2 P at 2.19 Å and 2 Ag at 2.54 to 2.61 Å (of which 1 Ag is now 3.25 Å away and 1 P is now 2.65 Å away). At a charge of −1, it has 1 P at 2.06 Å and 2 Ag at 2.60 to 2.78 Å, where P had 2 P at 2.19 Å and 2 Ag at 2.54 to 2.61 Å (of which 1 P is now 3.34 Å away), and one P atom has moved 0.9 Å away from the defect's site.", "At a charge of 0 the defect can capture a hole from the valence-band top, which frees 0.94 eV. The atoms then move, by 3.3 amu^½ Å in mass-weighted distance, and give 0.54 eV to phonons, so the emission peaks at 0.40 eV. By the forces that set off that motion, the phonons' mean energy is 22 meV, and so the Huang–Rhys factor is 25. That makes the band 0.25 eV wide at half its height in the cold, and 0.41 eV at 300 K. The two states' parabolas cross 0.07 eV up, which is the classical barrier to capture without light. Any error in HSE06's gap passes into these energies. Stiff modes rule the phonons' mean energy, so the Huang–Rhys factor is a lower bound. By these energies so much of what the capture frees goes to phonons that it would hardly give light, so its peak and width are only for information. In our tests in GaN, this method's emission peaks were 0.15 to 0.9 eV too low.", "The charge 0 is stable by only 0.01 eV, which is within this method's error, so it may not be stable at all. Only the nearest neighbours are listed, so longer bonds may be left out.", "The remaining notes are on the crystal's structure and ground state.", "At its size, the gap in r²SCAN is typically 20 to 40% too narrow, by our tests, and can be under half the real one."], "on_the_method": {"known_error": "Twenty donors' levels were 0.15 eV from measured ones on average, but the seven deeper than 0.1 eV were 0.4 off and the worst 1.4; formation energies were 0.5 eV off for Schottky and Frenkel pairs, nearly all in halides, and a like calculation of neutral oxygen vacancies was 0.8 eV off."}}, "run_times": {"this_property": ["Our DFT code, r²SCAN single point (14 atoms, 30 k-points): 5 s on 4 vCPUs (AMD EPYC).", "Our DFT code, HSE06 single point with band energies (14 atoms, 48 k-points, bands at 2 k-points): 5.2 min on 16 vCPUs (Intel Xeon).", "Our DFT code, r²SCAN single point with band energies (14 atoms, 75 k-points, bands at 4 k-points): 10 s on 4 vCPUs (AMD EPYC).", "Our DFT code, r²SCAN DFPT Γ-point phonons, permittivity and Born charges with their ground state (14 atoms, 75 k-points, further k-points of its own for the field's response): 99 s on 16 vCPUs (AMD EPYC).", "pydefect, finite-size charge corrections, 14 runs: 2 to 3 s each on 4 vCPUs (AMD EPYC), summing to 34 s.", "Its runs, timed or not, include those on the perfect crystal, and any on an element, but not those behind its hull of competing phases."]}}